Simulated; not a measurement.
{"material": "amorphous SiO₂/largely crystalline HfO₂ with an oxide layer of 50% Sr and 50% Zr, at 10.9×10¹⁴ cations/cm²", "family": "thinner and thicker dipole layers between amorphous silica and largely crystalline hafnia", "design": {"dopant": "Zr", "codopant": "Sr", "share": 50, "cations": 12}, "added_cations_1e14_per_cm2": {"Sr": 5.44, "Zr": 5.44}, "method": "Learned potentials made this structure. NEP89 quenched the two films, and PET-MAD relaxed them, and then, with every mass set to 25 u, melted the middle of the stack at 5000 K, held it at 3200 K for 4.5 ps, cooled it to 1400 K in 9 ps and then to 100 K, and relaxed it. r²SCAN at 500 eV (PAW, Γ point, dipole correction) then relaxed it for up to 12 steps, towards 0.12 eV/Å. Atoms tagged 0 stayed where the potentials put them, and those tagged 2 moved as one body. The undoped stacks' and crystalline oxides' values were calculated beforehand in the DFT code, with the same PAW files. A threshold shift is the vacuum step of a blank, which is the same stack with a layer of HfO₂, less this stack's. The blank's layer has as many cations as this one. What HSE06 adds to the blank is taken from a blank with eight. No cell was tested for whether bonds still join the silica to the hafnia.", "check_against_measurements": "At this dose the method failed its check. With La, Al and Y, mean shifts from the blank were 0.37 V off, where predicting no shift gives 0.29, though the three came out in the measured order. From the stack with no layer, which wasn't the check's zero, they were 0.20 V off. The measured values were interpolated or scaled from other doses, and the other elements and quantities are unchecked at this one. Measured with Sr alone, in other stacks: the most negative of five caps of unknown dose (Kirsch et al., Applied Physics Letters, 2008), whose shifts were 0.25 to 0.6 V in size (Sivasubramani et al., VLSI Symposium 2007). No measured shift was compared for Zr.", "limits": "There is no silicon channel, gate metal or fixed charge, and the layer was put at the interface by hand. The potentials have no explicit long-range electrostatics. PET-MAD's energies favour large dipoles more than r²SCAN's do, so it probably exaggerates differences between layers. The slab's free faces can set its gap. The melt's height is fixed by an assumed volume for each oxide, which the added thickness mostly repeats.", "note": "This is one small glass. Its step scatters from glass to glass by 0.6 to 1.2 V, depending on the layer, so only the mean of many is a prediction. A state's shares are as the DFT code divides it among the atoms, and another division would give other shares.", "zero_of_the_shifts": "The blank only adds HfO₂ to HfO₂, which should shift nothing, yet its vacuum step lies 0.41 ± 0.05 V from that of the stack with no layer, for an unknown cause. So the zero of these shifts is unsure by about that much, and those from the blank were mostly more negative than the measured ones.", "threshold_shift_of_all_cells_V": {"mean": -0.906, "standard_error": 0.074, "cells": 127, "mean_from_the_stack_with_no_layer": -0.501}, "r2SCAN": {"vacuum_step_hafnia_less_silica_eV": -0.979, "slab_gap_eV": 3.955, "highest_filled_state_shares": {"O": 0.94, "Si": 0.02, "Hf": 0.02, "Zr": 0.01, "Sr": 0.01}, "lowest_empty_state_shares": {"O": 0.4, "Si": 0.0, "Hf": 0.54, "Zr": 0.06, "Sr": 0.0}, "threshold_shift_V": -0.881, "largest_force_left_eV_per_angstrom": 0.108, "dopants": {"Sr": {"effective_coordination_number": 5.17, "oxygen_bond_angstrom": 2.541, "share_of_its_oxygens_on_Si": 0.6, "share_of_its_oxygens_on_Hf": 0.36}, "Zr": {"effective_coordination_number": 5.26, "oxygen_bond_angstrom": 2.079, "share_of_its_oxygens_on_Si": 0.25, "share_of_its_oxygens_on_Hf": 0.61}}, "Si_O_Si_bridges": 40, "oxygens_on_one_Si": 16, "O_O_bonds": 0}, "structure_from_the_learned_potentials": {"cell_angstrom": [10.5, 10.5, 30.0], "elements": "O Si O O O O Si O O O Si O O Si O O Si Si Si O O Si O O O Si Si O Si O O O Si O O Si Si O O Si O Si O Si O O O O Si Si O O Si O O Si O O Si O O O O O O O Si O O O Si O O O Hf O O O O O Hf O O Hf O O Hf O O O Hf O O O Hf O O O Hf O Hf O O O O O O O O O O O Hf O O Hf Hf Hf O O Hf O O Hf Hf Hf Hf Hf Hf Hf O O O Hf Hf Hf O O O O O O Hf O Zr Sr Sr Zr O O O Sr Zr Sr O Sr O O Zr O O O O O Sr Zr O Zr O O O O O O", "tags": "010010001011001101110100101100110100100110001000000100100001011101101111112212221112112212212112212111222112122222112122222121222111111121111212111111111111111111111111111111", "positions_angstrom": [[7.891, 5.193, 6.148], [9.22, 2.127, 10.532], [6.822, 0.282, 7.878], [1.609, 0.13, 7.829], [3.963, 2.739, 9.567], [0.536, 1.276, 5.707], [8.693, 3.921, 6.813], [8.406, 7.182, 7.85], [2.286, 0.851, 9.872], [0.491, 7.145, 7.742], [8.727, 4.957, 9.846], [7.926, 1.674, 9.632], [2.058, 3.404, 5.199], [9.74, 7.282, 8.788], [9.944, 6.018, 9.839], [6.869, 8.619, 9.716], [4.563, 2.6, 8.087], [0.916, 2.255, 17.338], [3.166, 5.449, 11.321], [7.396, 5.862, 10.153], [5.439, 8.671, 7.582], [9.405, 8.758, 14.41], [3.94, 5.146, 5.06], [1.858, 6.798, 5.469], [2.633, 6.182, 9.943], [4.308, 0.776, 5.758], [6.352, 7.109, 10.334], [10.5, 2.923, 16.206], [6.03, 9.64, 8.732], [7.02, 7.79, 5.676], [8.388, 6.006, 19.637], [2.357, 3.993, 11.441], [7.302, 1.797, 8.144], [9.825, 8.548, 9.758], [4.41, 7.724, 5.314], [0.564, 7.515, 6.146], [8.211, 7.812, 16.975], [9.622, 7.086, 5.518], [4.414, 2.258, 5.01], [3.801, 3.18, 11.118], [8.905, 7.644, 15.494], [1.221, 1.483, 8.631], [6.127, 2.892, 8.185], [3.434, 6.524, 5.796], [4.118, 2.048, 12.186], [3.928, 3.719, 7.132], [5.436, 10.142, 5.401], [4.317, 1.161, 7.35], [8.194, 6.815, 6.269], [3.628, 3.622, 5.544], [8.135, 2.38, 6.86], [1.661, 7.764, 16.064], [0.884, 2.815, 6.128], [3.536, 6.479, 7.406], [10.414, 1.866, 9.441], [1.424, 10.497, 6.207], [8.848, 4.271, 8.373], [2.868, 0.084, 5.47], [5.616, 8.594, 5.965], [9.003, 3.73, 10.866], [0.703, 9.109, 5.888], [6.043, 7.467, 11.863], [3.049, 6.556, 12.482], [4.9, 10.359, 9.656], [10.112, 3.799, 6.039], [4.821, 1.213, 15.235], [3.546, 7.091, 8.921], [1.507, 2.741, 7.644], [5.043, 6.813, 9.456], [9.769, 8.196, 12.951], [3.331, 10.077, 10.089], [3.009, 8.628, 9.257], [4.948, 8.947, 19.157], [6.948, 8.684, 20.498], [10.128, 0.659, 23.461], [8.38, 10.043, 23.174], [10.064, 3.398, 21.095], [6.628, 9.721, 24.986], [8.379, 7.32, 22.982], [8.376, 2.07, 22.974], [10.007, 4.748, 19.561], [0.541, 0.595, 17.329], [7.775, 1.903, 15.158], [4.877, 8.574, 24.563], [10.125, 8.672, 20.666], [8.508, 0.479, 19.271], [1.376, 8.576, 24.567], [1.376, 4.797, 23.176], [9.505, 8.26, 17.954], [4.877, 10.044, 23.171], [8.377, 3.321, 24.56], [6.627, 3.43, 21.215], [8.378, 4.795, 23.174], [1.345, 5.829, 19.597], [8.491, 7.493, 20.946], [3.128, 2.028, 24.93], [3.132, 7.28, 24.939], [10.188, 6.176, 21.381], [6.627, 5.908, 23.465], [10.02, 0.926, 21.378], [10.233, 9.956, 18.955], [3.157, 9.101, 14.269], [4.875, 4.796, 23.175], [6.624, 7.28, 24.934], [6.626, 2.029, 24.928], [3.15, 8.649, 20.967], [0.61, 2.904, 18.867], [4.873, 7.321, 22.979], [1.526, 8.412, 18.938], [4.875, 2.07, 22.974], [10.124, 2.027, 24.933], [1.377, 10.045, 23.174], [3.127, 0.659, 23.459], [1.374, 7.323, 22.984], [3.22, 10.068, 17.34], [8.399, 2.101, 20.8], [8.379, 8.573, 24.565], [1.094, 6.815, 17.633], [3.126, 9.722, 24.987], [1.374, 2.072, 22.977], [4.876, 3.321, 24.56], [10.129, 9.72, 24.99], [10.124, 7.278, 24.942], [1.398, 7.467, 20.87], [10.127, 5.911, 23.468], [1.234, 2.108, 20.841], [1.375, 3.323, 24.562], [6.629, 0.658, 23.459], [3.126, 5.911, 23.467], [6.502, 10.351, 19.1], [5.034, 6.242, 19.361], [2.874, 3.398, 20.646], [6.54, 0.918, 21.01], [3.332, 5.034, 19.484], [5.008, 7.654, 20.825], [4.76, 2.291, 20.847], [6.626, 4.469, 24.988], [6.58, 6.233, 21.393], [4.949, 3.686, 19.258], [1.35, 0.438, 19.707], [3.25, 6.164, 21.246], [10.126, 4.468, 24.99], [1.946, 9.759, 15.769], [3.125, 4.469, 24.99], [3.806, 0.513, 13.526], [3.441, 4.832, 15.319], [8.149, 9.556, 11.681], [4.597, 7.933, 13.34], [2.542, 2.52, 17.149], [8.199, 9.851, 14.212], [7.161, 9.121, 17.046], [8.207, 3.985, 16.536], [4.562, 2.062, 17.107], [10.03, 1.468, 14.258], [5.565, 9.793, 13.667], [5.047, 7.449, 17.121], [4.853, 6.764, 14.808], [0.082, 9.688, 15.0], [6.755, 0.326, 15.387], [3.257, 9.71, 11.672], [7.343, 6.488, 17.254], [9.341, 1.246, 11.837], [4.64, 1.05, 19.21], [5.201, 3.748, 16.495], [1.08, 8.024, 11.43], [6.665, 4.826, 19.82], [2.139, 0.94, 14.514], [3.141, 10.036, 19.385], [8.221, 3.509, 19.153], [3.191, 0.951, 21.343], [10.196, 5.402, 17.619], [6.348, 0.982, 17.401], [2.899, 5.765, 17.59], [4.613, 4.64, 11.27]]}, "structure_after_r2SCAN": {"cell_angstrom": [10.5, 10.5, 30.0], "elements": "O Si O O O O Si O O O Si O O Si O O Si Si Si O O Si O O O Si Si O Si O O O Si O O Si Si O O Si O Si O Si O O O O Si Si O O Si O O Si O O Si O O O O O O O Si O O O Si O O O Hf O O O O O Hf O O Hf O O Hf O O O Hf O O O Hf O O O Hf O Hf O O O O O O O O O O O Hf O O Hf Hf Hf O O Hf O O Hf Hf Hf Hf Hf Hf Hf O O O Hf Hf Hf O O O O O O Hf O Zr Sr Sr Zr O O O Sr Zr Sr O Sr O O Zr O O O O O Sr Zr O Zr O O O O O O", "tags": "010010001011001101110100101100110100100110001000000100100001011101101111112212221112112212212112212111222112122222112122222121222111111121111212111111111111111111111111111111", "positions_angstrom": [[7.891, 5.193, 6.148], [9.224, 2.127, 10.512], [6.822, 0.282, 7.878], [1.609, 0.13, 7.829], [3.933, 2.726, 9.544], [0.536, 1.276, 5.707], [8.693, 3.921, 6.813], [8.406, 7.182, 7.85], [2.275, 0.85, 9.867], [0.491, 7.145, 7.742], [8.734, 4.949, 9.839], [7.92, 1.681, 9.629], [2.058, 3.404, 5.199], [9.74, 7.282, 8.788], [9.938, 6.023, 9.842], [6.88, 8.603, 9.673], [4.563, 2.6, 8.087], [0.975, 2.171, 17.06], [3.162, 5.426, 11.26], [7.381, 5.827, 10.088], [5.439, 8.671, 7.582], [9.371, 8.589, 14.237], [3.94, 5.146, 5.06], [1.858, 6.798, 5.469], [2.613, 6.161, 9.896], [4.308, 0.776, 5.758], [6.375, 7.094, 10.282], [10.592, 2.876, 15.927], [6.03, 9.64, 8.732], [7.02, 7.79, 5.676], [8.401, 5.902, 19.358], [2.358, 3.975, 11.408], [7.302, 1.797, 8.144], [9.832, 8.562, 9.73], [4.41, 7.724, 5.314], [0.564, 7.515, 6.146], [8.149, 7.681, 16.765], [9.622, 7.086, 5.518], [4.414, 2.258, 5.01], [3.802, 3.166, 11.091], [8.844, 7.46, 15.288], [1.221, 1.483, 8.631], [6.127, 2.892, 8.185], [3.434, 6.524, 5.796], [4.14, 2.036, 12.139], [3.928, 3.719, 7.132], [5.436, 10.142, 5.401], [4.317, 1.161, 7.35], [8.194, 6.815, 6.269], [3.628, 3.622, 5.544], [8.135, 2.38, 6.86], [1.687, 7.608, 15.773], [0.884, 2.815, 6.128], [3.536, 6.479, 7.406], [10.404, 1.881, 9.409], [1.424, 10.497, 6.207], [8.848, 4.271, 8.373], [2.868, 0.084, 5.47], [5.616, 8.594, 5.965], [9.007, 3.725, 10.863], [0.703, 9.109, 5.888], [6.139, 7.43, 11.818], [3.06, 6.524, 12.422], [4.887, 10.345, 9.643], [10.112, 3.799, 6.039], [4.833, 1.158, 15.072], [3.533, 7.095, 8.904], [1.507, 2.741, 7.644], [5.017, 6.829, 9.475], [9.702, 8.038, 12.771], [3.31, 10.062, 10.044], [2.985, 8.627, 9.2], [4.95, 8.861, 18.937], [6.96, 8.59, 20.223], [10.126, 0.578, 23.152], [8.378, 9.962, 22.866], [10.064, 3.306, 20.791], [6.626, 9.64, 24.677], [8.377, 7.239, 22.673], [8.373, 1.989, 22.666], [10.007, 4.649, 19.256], [0.559, 0.519, 17.022], [7.804, 1.794, 14.938], [4.875, 8.493, 24.254], [10.123, 8.587, 20.382], [8.514, 0.388, 18.99], [1.374, 8.494, 24.258], [1.374, 4.716, 22.868], [9.448, 8.161, 17.712], [4.875, 9.963, 22.863], [8.374, 3.24, 24.252], [6.621, 3.352, 20.851], [8.376, 4.714, 22.866], [1.343, 5.724, 19.302], [8.495, 7.401, 20.645], [3.126, 1.947, 24.622], [3.13, 7.199, 24.63], [10.191, 6.092, 21.079], [6.625, 5.828, 23.157], [10.024, 0.837, 21.068], [10.221, 9.856, 18.686], [3.258, 9.022, 14.186], [4.873, 4.715, 22.867], [6.622, 7.2, 24.625], [6.624, 1.948, 24.62], [3.127, 8.542, 20.692], [0.65, 2.814, 18.579], [4.871, 7.24, 22.67], [1.499, 8.302, 18.644], [4.873, 1.989, 22.666], [10.122, 1.946, 24.625], [1.374, 9.964, 22.865], [3.125, 0.578, 23.151], [1.372, 7.242, 22.676], [3.233, 9.882, 17.124], [8.403, 2.027, 20.486], [8.376, 8.492, 24.256], [1.095, 6.694, 17.337], [3.124, 9.64, 24.678], [1.372, 1.991, 22.668], [4.874, 3.24, 24.252], [10.127, 9.639, 24.681], [10.122, 7.197, 24.634], [1.387, 7.369, 20.567], [10.124, 5.83, 23.16], [1.236, 2.014, 20.538], [1.373, 3.242, 24.254], [6.627, 0.577, 23.15], [3.124, 5.83, 23.159], [6.503, 10.258, 18.873], [5.004, 6.14, 19.062], [2.889, 3.302, 20.367], [6.55, 0.826, 20.748], [3.32, 4.924, 19.182], [4.995, 7.536, 20.544], [4.758, 2.217, 20.548], [6.624, 4.388, 24.68], [6.575, 6.135, 21.074], [4.934, 3.567, 18.909], [1.342, 0.348, 19.4], [3.248, 6.062, 20.944], [10.124, 4.387, 24.682], [1.937, 9.634, 15.586], [3.123, 4.388, 24.682], [3.836, 0.446, 13.417], [3.521, 4.752, 15.05], [8.164, 9.541, 11.586], [4.647, 7.875, 13.211], [2.61, 2.412, 16.912], [8.203, 9.72, 14.064], [7.115, 8.999, 16.796], [8.219, 3.924, 16.202], [4.653, 2.069, 16.931], [10.079, 1.308, 14.136], [5.609, 9.752, 13.483], [4.971, 7.431, 16.895], [4.929, 6.677, 14.634], [0.084, 9.482, 14.803], [6.767, 0.235, 15.197], [3.243, 9.65, 11.607], [7.261, 6.376, 17.08], [9.365, 1.21, 11.782], [4.651, 0.949, 18.953], [5.312, 3.711, 16.227], [1.09, 7.991, 11.399], [6.672, 4.761, 19.453], [2.112, 0.799, 14.334], [3.14, 9.943, 19.145], [8.241, 3.416, 18.826], [3.183, 0.857, 21.041], [10.174, 5.311, 17.322], [6.388, 0.912, 17.188], [2.891, 5.634, 17.295], [4.612, 4.626, 11.217]]}, "run_times": ["melt and quench of 2 cells with the learned potential PET-MAD, 64 runs (174 atoms): 2,868 to 5,263 s each on 4 vCPUs (AMD EPYC, Intel Xeon).", "r²SCAN relaxation, 127 runs (174 atoms): 126 to 1,047 s each on 16 vCPUs (AMD EPYC, Intel Xeon).", "HSE06 single point, 4 runs (174 atoms): 421 to 773 s each on 16 vCPUs (AMD EPYC)."]}